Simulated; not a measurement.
{"formula": "Cu3N", "space_group": "Pm-3m", "property": "dielectric response", "method": {"name": "r²SCAN perturbation theory, at 0 K", "program": "dft", "known_error": "In our tests against measurements, in r²SCAN, electronic permittivities over 5, in transition metals' compounds, were typically 16% too high (12 crystals), and static ones under 20 in those compounds were 13% off (10, mostly measured at room temperature)."}, "notes": ["Our six compounds of Cu had electronic permittivities 15 to 38% too high.", "The indices and the reflectance, at normal incidence, hold well below the gap and above the vibrations, and the polarisability is by Clausius and Mossotti's relation.", "Tensors have x along a and y in the plane of a and b, and a Born tensor is that of the atom at its site's listed position, with a row for each direction of the field.", "The listed frequencies are harmonic, at Γ and transverse, with each degenerate set given once. Stability away from Γ wasn't calculated."], "caution": "Some of these results are doubtful; see the notes after them.", "values": {"static_permittivity": 12.9, "electronic_permittivity": 12.5, "ionic_permittivity": 0.36, "refractive_index": 3.54, "principal_refractive_indices": [3.542, 3.542, 3.542], "birefringence": 0.0, "reflectance_below_the_gap": 0.313, "electronic_polarisability_Å3_per_formula_unit": 10.3, "static_permittivity_tensor": [[12.9, 0, 0], [0, 12.9, 0], [0, 0, 12.9]], "electronic_permittivity_tensor": [[12.5, 0, 0], [0, 12.5, 0], [0, 0, 12.5]], "born_charges_e": [{"site": "Cu", "mean": 0.47, "tensor": [[1.48, 0, 0], [0, -0.04, 0], [0, 0, -0.04]]}, {"site": "N", "mean": -1.4}], "infrared_active_frequencies_cm-1": [158, 668], "permittivity_that_each_adds": [0.01, 0.36], "other_optical_frequencies_cm-1": [93], "highest_polar_longitudinal_frequency_cm-1": 678}, "measured": ["Measured on Cu3N (cubic anti-ReO3, Pm-3m): highest zone-centre phonon 629.1 cm⁻¹ (film, FTIR reflectivity and transmissivity)."], "structure": {"cell": {"a": 3.787}, "sites": [["Cu", "3c", 0, 0.5, 0.5], ["N", "1b", 0.5, 0.5, 0.5]], "relaxed_in": "r²SCAN", "starting_structure": "a measured one from the Crystallography Open Database"}, "ground_state": {"method": "r²SCAN", "program": "dft", "energy_above_hull_meV_per_atom": 242, "magnetic_order": "none"}, "notes_on_the_results": {"notes": ["Of the 0.36 that the ions add to the mean permittivity, 0.36 comes from the vibration at 668 cm⁻¹ (kinetic energy 82% N and 18% Cu). The polar vibrations' mean frequency, weighted by what each adds and taken over inverse squares, is 668 cm⁻¹. That leaves out those under 668 cm⁻¹, which together add only 0.01.", "The lowest optical vibration's kinetic energy is 100% Cu, and the highest one's 82% N and 18% Cu.", "With so narrow a gap the electronic permittivity can be far off.", "The structure's symmetry forbids piezoelectricity.", "The remaining notes are on the crystal's structure and ground state.", "Learned potentials relaxed some other structures of this formula and put them higher, and DFT didn't calculate them, so one may still be lower.", "In r²SCAN, a gap as narrow as this crystal's is often half the real one, or less."]}, "run_times": {"this_property": ["r²SCAN DFPT Γ-point phonons, permittivity and Born charges with their ground state (4 atoms, 500 k-points, 1,152-point k-mesh for the field's response in a reduced basis): 2.2 min on 4 vCPUs (Intel Xeon)."]}}